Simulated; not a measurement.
{"formula": "RbCl", "space_group": "Fm-3m", "property": "the elastic constants, and the bulk, shear and Young's moduli", "method": {"name": "small strains, starting from the crystal as relaxed in rev-vdW-DF2", "program": "VASP 6.6.1", "run_in": "rev-vdW-DF2", "as_run": ["VASP strained the relaxed crystal, in rev-vdW-DF2."], "in_general": "The cell is strained slightly along each independent direction, its atoms are relaxed, and the elastic constants are read from the stresses, in the ground state's own method and magnetic order. The moduli are Hill's means for a dense polycrystal at 0 K. They say how a perfect crystal gives at first, and nothing of when it yields or breaks. Our DFT code, VASP or ABINIT gives the forces and stresses, and our own scripts fit the constants to them. Outside our DFT code they also relax the atoms, and they correct VASP's stress for its cutoff."}, "notes": ["VASP strained the relaxed crystal, in rev-vdW-DF2."], "caution": "Some of these results are doubtful; see the notes after them.", "structure": {"cell": {"a": 6.57}, "sites": [["Rb", "4a", 0, 0, 0], ["Cl", "4b", 0.5, 0.5, 0.5]], "relaxed_in": "rev-vdW-DF2", "starting_structure": "a measured one from the Crystallography Open Database"}, "values": {"bulk_modulus_in_GPa": 17, "shear_modulus_in_GPa": 9, "Young's_modulus_in_GPa": 22}, "notes_on_the_results": {"notes": ["Elastic constants in GPa (atoms relaxed under strains of about 1%): C₁₁ = 43.1, C₁₂ = 4.2, C₄₄ = 4.6.", "A polycrystal, by Hill's mean: bulk modulus 17.2 GPa, shear modulus 8.6 GPa, Young's modulus 22.1 GPa, Poisson's ratio 0.29. The crystal is so anisotropic that the mean is only a rough guide, since Reuss's and Voigt's bounds put the shear modulus between 6.7 and 10.6 GPa."]}, "run_times": {"this_calculation": ["The learned potential PET-OMat, finite-difference Hessian to precondition DFT's relaxation, 2 runs (2 atoms): 1 s each on 4 vCPUs (AMD EPYC).", "VASP, rev-vdW-DF2 relaxation in a fixed cell for the elastic constants, 2 runs (2 atoms, 7×7×7 k-mesh, 1 step): 21 to 23 s each on 16 vCPUs (AMD EPYC).", "Together these used 12 vCPU-minutes."]}}